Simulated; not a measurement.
{"formula": "SrCa6", "space_group": "R-3", "property": "orbital make-up of the electronic states", "method": {"name": "r²SCAN, with Löwdin's projections of the states", "program": "our DFT code", "known_error": "In our tests on 61 crystals, our DFT code and VASP agreed within 0.05 eV on a centre and 1 point on a share nine times in ten, but another choice of orbitals often changes a share by 10 to 60% of itself, and typically moves a centre by 0.1 eV, or by 0.3 for an early metal's d and 0.7 for a metal's p."}, "notes": ["Our DFT code projects the states on free atoms' orbitals, made orthogonal by Löwdin's method, and our own script averages over energy, so counts and shares are approximate."], "caution": "The crystal's structure or ground state is in some doubt; see the notes after the results.", "values": {"shares_at_the_fermi_level_percent": null}, "structure": {"cell": {"a": 16.747, "c": 3.876}, "sites": [["Sr", "3a", 0, 0, 0], ["Ca", "18f", 0.0499, 0.2419, 0.6525]], "relaxed_in": "r²SCAN", "starting_structure": "a calculated one from the Alexandria database"}, "ground_state": {"method": "r²SCAN", "program": "our DFT code", "energy_above_hull_meV_per_atom": 26, "magnetic_order": "ferromagnetic", "kind_of_order_is_decided_in_this_method": false}, "notes_on_the_results": {"notes": ["This analysis names no shell of its elements.", "A run for this analysis departs from the ground state's: a moment differs by 0.25 μB. So one of the two isn't converged, or they are in different states. For that reason its figures, which follow, don't count as the crystal's values. States at the Fermi level, per eV and per atom of each element: Sr 4d 1.317 and Ca 3d 0.842. So the states there are 14% Sr 4d, 53% Ca 3d and 33% in other orbitals. The d shells of Sr and Ca are wide enough to take in part of their neighbours' states, so their shares can be too high. All the states, of both spins, per eV and atom: 1.356 at the Fermi level. Below it they average 1.013 over 0.3 eV and 0.782 over 1.5 eV, and above it 1.732 and 1.532. Within 1.5 eV of the Fermi level, and averaged over about 0.1 eV, that density is highest (1.90) at the upper end of that range. It is lowest (0.57) at the lower end of that range.", "The remaining notes are on the crystal's structure and ground state.", "The magnetic order is undecided, since no order with opposed spins was tried. DFT often gives a metal weak moments that the real one lacks, so this one's may not be real."]}, "run_times": {"this_property": ["Our DFT code, r²SCAN single point with density of states, 4 runs (7 atoms, 18×18×18 k-mesh for the density of states, spin-polarised): from 4.7 min (10×10×10 k-mesh) to 8.7 min (14×14×14 k-mesh) on 16 vCPUs (AMD EPYC), summing to 26 min."]}}